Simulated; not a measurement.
{"formula": "TiSe2", "space_group": "R-3m", "property": "orbital make-up of the electronic states", "method": {"name": "r²SCAN+rVV10, with Löwdin's projections of the states", "program": "our DFT code", "known_error": "In our tests on 61 crystals, our DFT code and VASP agreed within 0.05 eV on a centre and 1 point on a share nine times in ten, but another choice of orbitals often changes a share by 10 to 60% of itself, and typically moves a centre by 0.1 eV, or by 0.3 for an early metal's d and 0.7 for a metal's p."}, "notes": ["Our DFT code projects the states on free atoms' orbitals, made orthogonal by Löwdin's method, and our own script averages over energy, so counts and shares are approximate.", "A shell's centre is the mean energy of the middle 80% of its filled states, over all its element's atoms, and its marks are the means around their 10% and 90% points. Its count includes its share of the bonds, so a formally empty shell has one too.", "Energies are from the Fermi level, and states are counted down to −17 eV. A shell may have gaps between its marks, so its centre is a mean and needn't be a level. Weight in a distant band can pull a mark far out, and the centre too.", "Densities of states are of both spins, and are converged to about 5%, except beside narrow peaks and in dips. Those at the Fermi level are averaged over about 0.1 eV, so beside a steep edge they take in its tail.", "The rest of the states lies in shells that aren't named, such as most elements' outer s, or in no orbital, as between the atoms. Most metals' empty p shells aren't projected on, so their neighbours' counts and shares take in part of that weight.", "These states are calculated without spin–orbit coupling, which would split Se 4p."], "caution": "The crystal's structure or ground state is in some doubt; see the notes after the results.", "structure": {"cell": {"a": 3.541, "c": 20.071}, "sites": [["Ti", "3a", 0, 0, 0], ["Se", "6c", 0, 0, 0.4091]], "relaxed_in": "r²SCAN+rVV10", "starting_structure": "a calculated one from the Alexandria database"}, "values": {"filled_shells": {"Ti 3d": {"electrons_per_atom": 2.7, "centre_eV": -3.03, "lower_mark_eV": null, "upper_mark_eV": -1.4}, "Se 4p": {"electrons_per_atom": 4.5, "centre_eV": -3.0, "lower_mark_eV": -4.6, "upper_mark_eV": -1.3}}, "states_at_the_fermi_level_per_eV_per_atom": 0.18, "mean_states_per_eV_per_atom_in_ranges_from_the_fermi_level": {"−1.5 to 0 eV": 0.33, "−0.3 to 0 eV": 0.084, "0 to 0.3 eV": 0.4, "0 to 1.5 eV": 0.94}, "shares_at_the_fermi_level_percent": {"Ti 3d": 70, "Se 4p": 26, "the rest": 4}, "states_at_the_fermi_level_per_eV_per_atom_of_its_element": {"Ti 3d": 0.39, "Se 4p": 0.073}}, "ground_state": {"method": "r²SCAN+rVV10", "program": "our DFT code", "energy_above_hull_meV_per_atom": 30, "magnetic_order": "none"}, "notes_on_the_results": {"notes": ["Part of Ti 3d lies far down, among the s bands, which pull its lower mark down to −7.2 eV, so that isn't given as a value.", "Within 1.5 eV of the Fermi level the density of states, per eV and atom and averaged over about 0.1 eV, is highest (2.63) at +1.40 eV. Within 1.5 eV of the Fermi level it is lowest (0.074) at −0.20 eV.", "The remaining notes are on the crystal's structure and ground state.", "The crystal lies 30 meV per atom above another structure of this formula, in space group P-3m1."]}, "run_times": {"this_property": ["Our DFT code, r²SCAN+rVV10 single point with density of states (3 atoms, 12×12×12 k-mesh, 22×22×22 k-mesh for the density of states): 9 s on 16 vCPUs (AMD EPYC)."]}}